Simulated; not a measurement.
{"material": "amorphous HfO₂ on monolayer MoSe₂", "family": "amorphous insulators on monolayer channels", "design": {"channel": "MoSe2", "host": "Hf", "guest": null, "share": 0.3, "nitrogen": 0}, "what": "one periodic stack of amorphous HfO₂ and monolayer MoSe₂, with two interfaces", "formula": "Hf39Mo12H8O82Se24", "method": "A stack is periodic, with one perfect trigonal prismatic sheet of 12 formula units between the two faces of a film of the insulator. The film was melted and quenched alone by the learned potential PET-MAD, with every mass set to 25 u, and four hydrogens on each face, which extra anions balance (two H₂O in an oxide). Restraints kept it within 21 Å, the anions apart, and each hydrogen on an anion near its face. That potential, with D3's dispersion, laid the sheet on the film and set the stack's height. Then r²SCAN+rVV10 relaxed its atoms for up to about eight steps at Γ, and r²SCAN at one other k-point lined up the sheet and the film's middle by the potentials at their atoms. The insulator's edges are medians over 6 cells of the glass alone, which PET-MAD quenched and r²SCAN relaxed. They are from PBE0 with 1/ε∞ of exact exchange, in one snapshot of PET-MAD's zero-point and 300 K vibrations. The sheet is cut from the 2H crystal, as r²SCAN+rVV10 relaxes that. Its edges are the free sheet's in HSE06, each moved as spin–orbit coupling moves r²SCAN's. The code is our DFT code, but for the crystal, the spin–orbit shifts and the glass's ε∞, which are VASP's.", "check_against_measurements": {"summary": "This method failed its check, against 20 barriers for holes by photoemission on MoS₂ and WS₂ of one or more layers. A change of insulator was 1.31 eV off (root mean square), where 0.5 was allowed and predicting no change gives 1.28. The values were 1.0 eV off, and the worst, one each of TiO₂ and ZnO, 2.5 eV. Three changes of channel on silica were 0.95 eV off, against 0.57. Six conduction edges by internal photoemission were from 0.4 eV too low to 1.4 eV too high. These figures are from before hydrogen was tethered to the anions in the melt. The channel's gap, which the barrier for electrons subtracts, is unchecked, as are the density, the permittivity and the bonds.", "properties": {}}, "caveats": ["The barriers rest on the dipoles of the film's faces, which the potential and the assumed amount of hydrogen set, and the standard errors leave that out. The potential feels no long-range field, and nothing keeps a film unpolarised. So a stack's barriers are for the film's middle, between faces whose own can differ by 2 eV. An insulator that is grown on a sheet may meet it quite differently, and its screening of the sheet's gap isn't included.", "A stack has a gap if r²SCAN gives it over 0.3 eV at its one k-point. The others are averaged in, and the mean is unsound if they are the majority.", "By our own rule, a cell is partly crystallised if its cations' strongest Bragg peak is over half a perfect crystal's. Glassy ones have 0.15 to 0.4 of it, and some lie between.", "The hybrid's gaps of these glasses can miss those of real films by about 2 eV either way. Silica's is 9.9 eV against a measured 8.9 (Afanas'ev and Stesmans, 2000).", "The quick quench leaves defects in some films, such as molecules of water, or silicon with under four anions."], "this_stack": {"electron_barrier_ev": 1.778, "hole_barrier_ev": 2.654, "r2scan_gap_at_one_k_point_ev": 1.997}, "mean_of_all_stacks": {"electron_barrier_ev": 1.911, "hole_barrier_ev": 2.522, "percent_with_a_gap": 100.0}, "partly_crystallised": false, "strongest_bragg_peak_of_the_cations": 0.23, "closest_pair_across_without_hydrogen": {"atoms": "Se–O", "angstrom": 3.05}, "hydrogens_on_no_anion": 0, "quench_ps": 13.8, "structure_from_learned_potential": {"lattice_angstrom": [[11.46, 0.0, 0.0], [-5.73, 9.924, 0.0], [0.0, 0.0, 24.126]], "sites_fractional": [["Mo", 0.1626, 0.6782, 0.065], ["Se", 0.8301, 0.3449, 0.9955], ["Se", 0.8293, 0.346, 0.1331], ["Mo", 0.3303, 0.0118, 0.0645], ["Se", 0.9972, 0.6775, 0.9951], ["Se", 0.9952, 0.6778, 0.1327], ["Mo", 0.1629, 0.1785, 0.0646], ["Se", 0.8308, 0.8451, 0.9947], ["Se", 0.8301, 0.8442, 0.1308], ["Mo", 0.3294, 0.5112, 0.0648], ["Se", 0.9972, 0.1793, 0.9956], ["Se", 0.9954, 0.1769, 0.1335], ["Mo", 0.4945, 0.8434, 0.0646], ["Se", 0.1623, 0.5117, 0.9969], ["Se", 0.1627, 0.511, 0.1335], ["Mo", 0.4957, 0.3444, 0.064], ["Se", 0.1647, 0.013, 0.9965], ["Se", 0.162, 0.0107, 0.1328], ["Mo", 0.6631, 0.6778, 0.0632], ["Se", 0.3288, 0.3452, 0.9957], ["Se", 0.3297, 0.3444, 0.1333], ["Mo", 0.8317, 0.0121, 0.064], ["Se", 0.4948, 0.6774, 0.9954], ["Se", 0.498, 0.6787, 0.1331], ["Mo", 0.6627, 0.1809, 0.0644], ["Se", 0.3289, 0.844, 0.996], ["Se", 0.3298, 0.845, 0.1334], ["Mo", 0.8296, 0.5115, 0.0639], ["Se", 0.4958, 0.1782, 0.995], ["Se", 0.4963, 0.1791, 0.1332], ["Mo", 0.997, 0.8442, 0.0636], ["Se", 0.6625, 0.5105, 0.9949], ["Se", 0.6627, 0.512, 0.1322], ["Mo", 0.9957, 0.3443, 0.0649], ["Se", 0.6624, 0.0132, 0.9978], ["Se", 0.6633, 0.0116, 0.1315], ["Hf", 0.9966, 0.7688, 0.8071], ["Hf", 0.3284, 0.2864, 0.6101], ["Hf", 0.3224, 0.5671, 0.5568], ["O", 0.5864, 0.41, 0.3957], ["Hf", 0.8019, 0.9851, 0.8209], ["Hf", 0.7864, 0.6643, 0.3201], ["O", 0.0546, 0.5263, 0.6249], ["O", 0.2511, 0.4071, 0.3446], ["O", 0.4007, 0.1869, 0.7545], ["O", 0.1, 0.0255, 0.3873], ["O", 0.2447, 0.9667, 0.5235], ["O", 0.6742, 0.9026, 0.8818], ["O", 0.1042, 0.8617, 0.6397], ["O", 0.0377, 0.9003, 0.8751], ["O", 0.5325, 0.0148, 0.5372], ["O", 0.355, 0.4529, 0.5027], ["Hf", 0.9866, 0.6459, 0.6639], ["O", 0.3592, 0.9369, 0.7079], ["O", 0.3189, 0.293, 0.4212], ["Hf", 0.076, 0.9495, 0.5578], ["O", 0.8593, 0.7061, 0.4013], ["O", 0.6899, 0.8172, 0.4476], ["O", 0.3487, 0.1155, 0.618], ["Hf", 0.4324, 0.4113, 0.3437], ["Hf", 0.2458, 0.4609, 0.4286], ["O", 0.1608, 0.7631, 0.8229], ["O", 0.6265, 0.0023, 0.652], ["O", 0.5851, 0.604, 0.3169], ["Hf", 0.7894, 0.4008, 0.7891], ["O", 0.841, 0.4722, 0.7072], ["O", 0.6302, 0.2912, 0.8379], ["O", 0.22, 0.2742, 0.7899], ["O", 0.3841, 0.5213, 0.704], ["O", 0.4491, 0.1905, 0.4639], ["Hf", 0.6759, 0.3285, 0.3469], ["O", 0.5296, 0.6538, 0.5711], ["Hf", 0.5846, 0.7482, 0.3737], ["O", 0.2898, 0.205, 0.326], ["Hf", 0.6668, 0.361, 0.6585], ["Hf", 0.3118, 0.1101, 0.395], ["O", 0.485, 0.1428, 0.3534], ["Hf", 0.1064, 0.2009, 0.3537], ["Hf", 0.2103, 0.537, 0.6845], ["Hf", 0.4483, 0.1446, 0.8265], ["O", 0.4637, 0.8121, 0.4177], ["Hf", 0.1285, 0.0834, 0.8223], ["O", 0.1457, 0.4824, 0.5108], ["O", 0.7284, 0.1771, 0.3581], ["O", 0.9253, 0.9162, 0.7939], ["O", 0.8859, 0.0723, 0.3906], ["O", 0.4625, 0.3163, 0.5504], ["Hf", 0.8606, 0.5619, 0.4585], ["O", 0.8926, 0.7652, 0.2552], ["O", 0.9851, 0.9591, 0.4911], ["Hf", 0.2449, 0.7577, 0.4516], ["O", 0.4582, 0.5558, 0.4085], ["O", 0.2248, 0.4011, 0.6138], ["O", 0.6828, 0.7396, 0.6579], ["Hf", 0.5502, 0.7976, 0.636], ["O", 0.9243, 0.735, 0.7237], ["O", 0.6455, 0.2334, 0.7226], ["O", 0.8182, 0.3885, 0.4184], ["O", 0.8044, 0.5029, 0.3145], ["O", 0.927, 0.3612, 0.8084], ["O", 0.1261, 0.1359, 0.5873], ["O", 0.6558, 0.0457, 0.4467], ["Hf", 0.9807, 0.4045, 0.5563], ["O", 0.645, 0.2369, 0.5972], ["Hf", 0.5312, 0.0025, 0.3808], ["O", 0.4222, 0.7363, 0.8317], ["O", 0.0567, 0.3035, 0.4172], ["O", 0.7706, 0.933, 0.2346], ["O", 0.6843, 0.7936, 0.7729], ["O", 0.7797, 0.8417, 0.3433], ["O", 0.3669, 0.7405, 0.5132], ["O", 0.846, 0.2247, 0.5129], ["Hf", 0.5716, 0.0328, 0.7284], ["O", 0.7316, 0.0585, 0.7684], ["Hf", 0.9031, 0.9082, 0.4178], ["O", 0.2151, 0.6065, 0.407], ["O", 0.7743, 0.5487, 0.6231], ["O", 0.497, 0.3733, 0.6646], ["Hf", 0.4312, 0.1132, 0.5412], ["O", 0.6866, 0.552, 0.5003], ["Hf", 0.7176, 0.1102, 0.5805], ["O", 0.7323, 0.1593, 0.2558], ["Hf", 0.3853, 0.3534, 0.74], ["O", 0.083, 0.3441, 0.713], ["O", 0.3209, 0.9309, 0.4068], ["O", 0.2497, 0.5727, 0.7699], ["Hf", 0.5713, 0.8716, 0.4926], ["O", 0.9103, 0.2346, 0.6138], ["O", 0.1872, 0.4456, 0.8741], ["O", 0.0548, 0.6971, 0.4651], ["Hf", 0.7117, 0.6486, 0.5759], ["O", 0.5882, 0.9064, 0.3282], ["O", 0.5064, 0.4954, 0.7911], ["Hf", 0.7915, 0.0472, 0.2982], ["O", 0.2275, 0.2044, 0.6842], ["Hf", 0.8492, 0.2168, 0.4281], ["O", 0.484, 0.8013, 0.7194], ["O", 0.928, 0.0207, 0.684], ["O", 0.3464, 0.6789, 0.6272], ["O", 0.1516, 0.9691, 0.7638], ["O", 0.8837, 0.4875, 0.5298], ["O", 0.1467, 0.6767, 0.7103], ["Hf", 0.0454, 0.2008, 0.6549], ["O", 0.679, 0.9148, 0.5656], ["Hf", 0.2439, 0.0118, 0.6888], ["O", 0.9927, 0.162, 0.291], ["Hf", 0.4839, 0.6507, 0.7709], ["O", 0.5411, 0.3504, 0.2882], ["O", 0.2902, 0.1245, 0.867], ["Hf", 0.4888, 0.3964, 0.4717], ["O", 0.4563, 0.9807, 0.8039], ["Hf", 0.8295, 0.8382, 0.7148], ["Hf", 0.097, 0.3594, 0.8054], ["O", 0.9879, 0.1508, 0.8369], ["O", 0.8903, 0.7937, 0.5746], ["Hf", 0.2997, 0.7818, 0.773], ["O", 0.8595, 0.5825, 0.8209], ["H", 0.7269, 0.1514, 0.2161], ["H", 0.4718, 0.2619, 0.2766], ["H", 0.8151, 0.8802, 0.2372], ["H", 0.9313, 0.7313, 0.2287], ["H", 0.099, 0.9033, 0.9033], ["H", 0.2543, 0.5394, 0.877], ["H", 0.4956, 0.8085, 0.8527], ["H", 0.6686, 0.9381, 0.9174]]}, "structure_after_r2scan": {"lattice_angstrom": [[11.46, 0.0, 0.0], [-5.73, 9.924, 0.0], [0.0, 0.0, 24.126]], "sites_fractional": [["Mo", 0.1987, 0.7341, 0.0642], ["Se", 0.8647, 0.4011, 0.9944], ["Se", 0.8642, 0.4006, 0.1328], ["Mo", 0.3648, 0.0672, 0.0638], ["Se", 0.0318, 0.7328, 0.9952], ["Se", 0.031, 0.7336, 0.1324], ["Mo", 0.1975, 0.2342, 0.064], ["Se", 0.8649, 0.9007, 0.9945], ["Se", 0.8664, 0.9009, 0.1318], ["Mo", 0.3643, 0.5666, 0.0643], ["Se", 0.0316, 0.2343, 0.9946], ["Se", 0.0309, 0.2339, 0.1332], ["Mo", 0.5306, 0.8997, 0.0641], ["Se", 0.1981, 0.5676, 0.9954], ["Se", 0.1974, 0.5666, 0.133], ["Mo", 0.5305, 0.4004, 0.0637], ["Se", 0.1981, 0.0678, 0.9953], ["Se", 0.1977, 0.067, 0.1327], ["Mo", 0.6981, 0.7339, 0.0637], ["Se", 0.3638, 0.4004, 0.9948], ["Se", 0.3644, 0.4, 0.1331], ["Mo", 0.866, 0.0677, 0.0638], ["Se", 0.5299, 0.732, 0.9954], ["Se", 0.5316, 0.7337, 0.1331], ["Mo", 0.6976, 0.2356, 0.0635], ["Se", 0.3648, 0.9003, 0.9947], ["Se", 0.3651, 0.9009, 0.133], ["Mo", 0.8638, 0.5665, 0.0637], ["Se", 0.5303, 0.234, 0.9945], ["Se", 0.5309, 0.2341, 0.1328], ["Mo", 0.0316, 0.9004, 0.0634], ["Se", 0.6975, 0.567, 0.9947], ["Se", 0.6972, 0.5668, 0.1327], ["Mo", 0.0307, 0.4002, 0.0638], ["Se", 0.6982, 0.0685, 0.9961], ["Se", 0.6984, 0.0683, 0.132], ["Hf", 0.9846, 0.7559, 0.8066], ["Hf", 0.3163, 0.2696, 0.6071], ["Hf", 0.3124, 0.5496, 0.5568], ["O", 0.576, 0.3809, 0.3942], ["Hf", 0.7877, 0.9722, 0.8206], ["Hf", 0.7771, 0.6453, 0.3194], ["O", 0.0465, 0.5153, 0.6243], ["O", 0.2448, 0.3798, 0.3467], ["O", 0.3902, 0.1722, 0.7524], ["O", 0.0899, 0.0005, 0.3879], ["O", 0.2319, 0.9576, 0.5219], ["O", 0.6583, 0.9074, 0.8816], ["O", 0.0903, 0.8501, 0.6394], ["O", 0.0307, 0.8886, 0.8749], ["O", 0.5163, 0.9855, 0.5405], ["O", 0.3482, 0.4302, 0.5068], ["Hf", 0.976, 0.6337, 0.6628], ["O", 0.3475, 0.9235, 0.7067], ["O", 0.3065, 0.265, 0.4245], ["Hf", 0.0656, 0.9387, 0.5567], ["O", 0.8502, 0.6855, 0.4013], ["O", 0.6806, 0.791, 0.4491], ["O", 0.3342, 0.0982, 0.617], ["Hf", 0.4284, 0.3871, 0.3439], ["Hf", 0.2383, 0.4311, 0.4307], ["O", 0.1508, 0.7538, 0.8214], ["O", 0.6175, 0.9898, 0.6513], ["O", 0.5743, 0.5807, 0.3177], ["Hf", 0.7789, 0.3875, 0.7867], ["O", 0.8293, 0.4598, 0.705], ["O", 0.6196, 0.2775, 0.8351], ["O", 0.2092, 0.2601, 0.7886], ["O", 0.3733, 0.5073, 0.7041], ["O", 0.4479, 0.168, 0.4643], ["Hf", 0.6712, 0.2983, 0.3407], ["O", 0.5265, 0.6603, 0.5622], ["Hf", 0.5747, 0.7252, 0.3757], ["O", 0.2835, 0.1799, 0.3281], ["Hf", 0.6543, 0.3467, 0.6559], ["Hf", 0.3047, 0.0858, 0.3968], ["O", 0.4784, 0.1182, 0.3559], ["Hf", 0.0986, 0.176, 0.3542], ["Hf", 0.1998, 0.5241, 0.6842], ["Hf", 0.4379, 0.1311, 0.8247], ["O", 0.4559, 0.7879, 0.4221], ["Hf", 0.1164, 0.0694, 0.8223], ["O", 0.1371, 0.4632, 0.5105], ["O", 0.7165, 0.1468, 0.3654], ["O", 0.9117, 0.9007, 0.7946], ["O", 0.874, 0.0484, 0.3894], ["O", 0.4539, 0.295, 0.5498], ["Hf", 0.8502, 0.5367, 0.4558], ["O", 0.8801, 0.7532, 0.2557], ["O", 0.9721, 0.9508, 0.4912], ["Hf", 0.2361, 0.7271, 0.4493], ["O", 0.4525, 0.5275, 0.4114], ["O", 0.2139, 0.3872, 0.6144], ["O", 0.6755, 0.7278, 0.655], ["Hf", 0.5434, 0.7882, 0.6359], ["O", 0.9127, 0.7219, 0.7231], ["O", 0.6351, 0.2211, 0.7203], ["O", 0.8134, 0.3636, 0.418], ["O", 0.7939, 0.4835, 0.3162], ["O", 0.9156, 0.3471, 0.8055], ["O", 0.1128, 0.1236, 0.5866], ["O", 0.6539, 0.0194, 0.4536], ["Hf", 0.9733, 0.3908, 0.557], ["O", 0.6313, 0.2189, 0.5957], ["Hf", 0.5237, 0.9806, 0.3887], ["O", 0.412, 0.7264, 0.8314], ["O", 0.0491, 0.2744, 0.4192], ["O", 0.7393, 0.932, 0.2377], ["O", 0.6715, 0.7803, 0.7731], ["O", 0.7663, 0.8188, 0.3446], ["O", 0.3486, 0.7192, 0.5146], ["O", 0.8417, 0.2125, 0.5147], ["Hf", 0.5621, 0.0212, 0.7269], ["O", 0.7227, 0.0458, 0.7661], ["Hf", 0.8923, 0.8858, 0.418], ["O", 0.2146, 0.5784, 0.4052], ["O", 0.7604, 0.5341, 0.6211], ["O", 0.4844, 0.3584, 0.6627], ["Hf", 0.4226, 0.0929, 0.542], ["O", 0.6761, 0.5301, 0.4994], ["Hf", 0.71, 0.0959, 0.5791], ["O", 0.7279, 0.1884, 0.2716], ["Hf", 0.3747, 0.3399, 0.7387], ["O", 0.0732, 0.3318, 0.7133], ["O", 0.3125, 0.9064, 0.4092], ["O", 0.2429, 0.5635, 0.7688], ["Hf", 0.5606, 0.8389, 0.4983], ["O", 0.8999, 0.2227, 0.6154], ["O", 0.1725, 0.4337, 0.8728], ["O", 0.0454, 0.6664, 0.4606], ["Hf", 0.7038, 0.636, 0.5724], ["O", 0.5811, 0.8899, 0.3338], ["O", 0.4956, 0.4816, 0.7901], ["Hf", 0.781, 0.0427, 0.3041], ["O", 0.2177, 0.1919, 0.6827], ["Hf", 0.8426, 0.194, 0.4319], ["O", 0.4763, 0.7892, 0.7182], ["O", 0.9189, 0.0062, 0.6843], ["O", 0.3408, 0.6617, 0.6273], ["O", 0.1386, 0.9575, 0.7629], ["O", 0.8747, 0.4709, 0.5293], ["O", 0.1348, 0.664, 0.7095], ["Hf", 0.0349, 0.1872, 0.6553], ["O", 0.6862, 0.9099, 0.5666], ["Hf", 0.2329, 0.9997, 0.6886], ["O", 0.9804, 0.144, 0.2926], ["Hf", 0.4701, 0.6359, 0.7711], ["O", 0.532, 0.3229, 0.2866], ["O", 0.2807, 0.112, 0.8649], ["Hf", 0.483, 0.3742, 0.4708], ["O", 0.4469, 0.9686, 0.802], ["Hf", 0.8173, 0.8239, 0.7155], ["Hf", 0.0842, 0.3426, 0.8048], ["O", 0.9749, 0.1371, 0.8352], ["O", 0.8856, 0.7681, 0.5674], ["Hf", 0.2896, 0.7705, 0.7724], ["O", 0.8502, 0.5688, 0.819], ["H", 0.739, 0.2134, 0.2329], ["H", 0.4608, 0.2354, 0.2745], ["H", 0.7826, 0.8784, 0.2335], ["H", 0.9348, 0.7388, 0.2294], ["H", 0.0933, 0.8894, 0.9019], ["H", 0.238, 0.5266, 0.8796], ["H", 0.4849, 0.8, 0.8524], ["H", 0.6544, 0.9498, 0.9156]]}, "definitions": "The barrier for holes is the channel's valence edge less the insulator's, and that for electrons is the insulator's conduction edge less the channel's. By our own rule, the glass's valence edge passes over one filled level for every 20 anions, which in oxides usually puts it 0.2 to 0.7 eV under the highest, and with nitrogen can put it further. Its conduction edge passes over up to as many empty levels that are spread over fewer than ten atoms.", "run_times": ["r²SCAN and HSE06 on the channel in our DFT code, 2 runs (3 to 12 atoms): 10 to 58 s each on 16 vCPUs (AMD EPYC).", "melt, quench and vibrations of the glass with PET-MAD, 6 runs (99 atoms): 858 to 1,550 s each on 4 vCPUs (AMD EPYC, Intel Xeon).", "r²SCAN relaxation of the glass in our DFT code, 6 runs (99 atoms): 121 to 575 s each on 16 vCPUs (AMD EPYC, Intel Xeon).", "levels of the glass in our DFT code, once with HSE06 and twice with dielectric-dependent PBE0, 6 runs (99 atoms): 457 to 883 s each on 16 vCPUs (AMD EPYC, Intel Xeon).", "melt and quench of the film with PET-MAD, 16 runs (129 atoms): 1,407 to 2,046 s each on 4 vCPUs (AMD EPYC, Intel Xeon).", "relaxation of the sheet on the film with PET-MAD and D3, 16 runs (165 atoms): 597 to 823 s each on 4 vCPUs (AMD EPYC).", "r²SCAN+rVV10 relaxation of the stack in our DFT code, 16 runs (165 atoms): 107 to 408 s each on 16 vCPUs (AMD EPYC, Intel Xeon)."]}